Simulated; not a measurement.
{"formula": "BaV2O6·H2O", "space_group": "P2_12_12_1", "property": "the elastic constants, and the bulk, shear and Young's moduli", "method": {"name": "small strains, starting from the crystal as relaxed in rev-vdW-DF2", "program": "VASP 6.6.1", "run_in": "rev-vdW-DF2", "as_run": ["VASP strained the relaxed crystal, in rev-vdW-DF2."], "by_quantity": ["bulk modulus: rev-vdW-DF2, Hill's mean"], "in_general": "The cell is strained slightly along each independent direction, its atoms are relaxed, and the elastic constants are read from the stresses, in the ground state's own method and magnetic order. The moduli are Hill's means for a dense polycrystal at 0 K. They say how a perfect crystal gives at first, and nothing of when it yields or breaks. Our DFT code, VASP or ABINIT gives the forces and stresses, and our own scripts fit the constants to them. Outside our DFT code they also relax the atoms, and they correct VASP's stress for its cutoff."}, "notes": ["VASP strained the relaxed crystal, in rev-vdW-DF2."], "structure": {"cell": {"a": 7.377, "b": 8.998, "c": 9.814}, "sites": [["Ba", "4a", 0.2347, 0.1049, 0.472], ["V", "4a", 0.0305, 0.7713, 0.6772], ["V", "4a", 0.2186, 0.4965, 0.4904], ["O", "4a", 0.006, 0.2362, 0.6596], ["O", "4a", 0.0529, 0.5954, 0.5907], ["O", "4a", 0.0974, 0.38, 0.3944], ["O", "4a", 0.0991, 0.8591, 0.3406], ["O", "4a", 0.1439, 0.6052, 0.084], ["O", "4a", 0.1606, 0.3746, 0.8861], ["O", "4a", 0.215, 0.8751, 0.6705], ["H", "4a", 0.0138, 0.8706, 0.2632], ["H", "4a", 0.1524, 0.7599, 0.3308]], "relaxed_in": "rev-vdW-DF2", "starting_structure": "one from the Crystallography Open Database (Avtamonova et al., Izvestiya Akademii Nauk SSSR, Neorganicheskie Materialy, 1988), to which we added H by geometry"}, "values": {"bulk_modulus_in_GPa": 35, "shear_modulus_in_GPa": 18, "Young's_modulus_in_GPa": 45}, "notes_on_the_results": {"notes": ["Elastic constants in GPa (atoms relaxed under strains of about 1%, x along a and y in the plane of a and b): C₁₁ = 62.6, C₁₂ = 30.8, C₁₃ = 24.4, C₂₂ = 77.9, C₂₃ = 25.3, C₃₃ = 35.5, C₄₄ = 15.2, C₅₅ = 20.8, C₆₆ = 26.3.", "A polycrystal, by Hill's mean: bulk modulus 34.9 GPa, shear modulus 17.7 GPa, Young's modulus 45.5 GPa, Poisson's ratio 0.28."]}, "run_times": {"this_calculation": ["The learned potential PET-OMat, finite-difference Hessian to precondition DFT's relaxation, 7 runs (48 atoms): 21 to 56 s each on 4 vCPUs (AMD EPYC), summing to 5.2 min.", "VASP, rev-vdW-DF2 relaxation in a fixed cell for the elastic constants, 7 runs (48 atoms, 36 k-points): from 34 min (6 steps) to 63 min (8 steps) on 32 vCPUs (AMD EPYC), summing to 5.8 h.", "Together these used 185 vCPU-hours."]}}